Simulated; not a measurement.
{"formula": "ScPd", "space_group": "Pm-3m", "property": "relaxed structure and ground state", "method": {"name": "r²SCAN+D3", "program": "dft", "in_general": "The crystal is relaxed with density functional theory in a plane-wave PAW code, using r²SCAN+D3, with spin. That is r²SCAN, a meta-GGA functional, with the D3(BJ) correction for dispersion forces. DFT starts from a learned potential's guess (PET-MAD or PET-OMat) where that lies near the starting structure, and from the starting structure too where the guess goes far. A few collinear magnetic orders are tried wherever a moment survives, and the relaxation keeps the starting symmetry unless such an order lowers it. All this is at 0 K, for perfectly ordered crystals, without zero-point energy, spin–orbit coupling or a Hubbard U. D3 adds an attraction between pairs of atoms, whose strength goes by their elements and their numbers of neighbours. It is used with Becke–Johnson damping and without its three-body term. D4 has one, but its pair terms differ too, since they depend on charges and have other fitted numbers. In the binding between layers, chains or molecules, that difference outweighed the triples in about half of 38 crystals that we compared. For some elements the pairs' strength can change abruptly with the number of neighbours, which put steps of up to 75 meV per atom in the energies of their measured crystals as we scaled the cells. Such steps turned up with Cr, Mn, Fe, Co, Ni, Ge, Mo, Tc, Ru, Pd, In, Sn, W, Re, Tl and Pb, though seldom with some of them."}, "notes": ["The dispersion term of r²SCAN+D3 can change abruptly with an atom's number of neighbours. As we scaled measured crystals' cells, this put steps of up to 2 meV per atom in the energies of some with Pd. We didn't check this crystal or its elements' references for such a step. One could make its cell and energy wrong."], "structure": {"cell": {"a": 3.273}, "sites": [["Sc", "1a", 0, 0, 0], ["Pd", "1b", 0.5, 0.5, 0.5]], "relaxed_in": "r²SCAN+D3", "starting_structure": "a measured one from the Crystallography Open Database", "before_relaxation": {"space_group": "Pm-3m", "cell": {"a": 3.283}, "sites": [["Sc", "1a", 0, 0, 0], ["Pd", "1b", 0.5, 0.5, 0.5]]}}, "values": {"volume_Å3_per_atom": 17.53, "density_g_per_cm3": 7.17, "formation_energy_eV_per_atom": -0.919, "band_gap_eV": 0.0, "magnetic_order": "none"}, "measured": ["Measured at an unlisted temperature: a = 3.283 Å (Transactions of the Metallurgical Society of AIME 224, 1082, 1962; COD 1523179). The relaxed volume is 0.9% smaller."], "notes_on_the_results": {"notes": ["Relaxed ScPd: space group Pm-3m, 2 atoms in the primitive cell, 17.53 Å³ per atom, 7.17 g/cm³", "Neighbours: Sc has 8 Pd at 2.83 Å and 6 Sc at 3.27 Å. Pd has 8 Sc at 2.83 Å and 6 Pd at 3.27 Å.", "Formation energy: −0.919 eV per atom, from hcp Sc (space group P6_3/mmc, ferromagnetic in r²SCAN+D3, unlike the real metal; the moments lower it by about 40 meV per atom) and fcc Pd (space group Fm-3m, ferromagnetic in r²SCAN+D3, unlike the real metal; the moments lower it by about 10 meV per atom).", "Magnetism: no moments. No lower state came from starting with parallel or opposed spins.", "Band gap (r²SCAN+D3): none, so it is a metal. The density of states at the Fermi level, averaged over about 0.1 eV, is 0.59 per eV per atom."]}, "run_times": {"this_calculation": ["r²SCAN+D3 single point, 9 runs: from 1 s (2 atoms, 1,458 k-points, light settings) to 14 s (4 atoms, 1,024 k-points, spin-polarised, light settings) on 4 vCPUs (AMD EPYC), summing to 40 s.", "r²SCAN+D3 relaxation, 2 runs (2 atoms): 8 s (2,916 k-points, 5 steps) and 8 s (5,488 k-points, 4 steps) on 4 vCPUs (AMD EPYC).", "r²SCAN+D3 single point with band energies (2 atoms, 1,372 k-points, bands at 204 k-points): 2 s on 4 vCPUs (AMD EPYC).", "s-dftd3, D3 dispersion energies at several volumes (2 atoms): 1 s on 4 vCPUs (AMD EPYC).", "Together these used 3.9 vCPU-minutes."]}}